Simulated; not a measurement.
{"formula": "Ca3Sn2Si4O14", "space_group": "C2/c", "property": "orbital make-up of the electronic states", "method": {"name": "r²SCAN, with Löwdin's projections of the states", "program": "our DFT code", "known_error": "In our tests on 61 crystals, our DFT code and VASP agreed within 0.05 eV on a centre and 1 point on a share nine times in ten, but another choice of orbitals often changes a share by 10 to 60% of itself, and typically moves a centre by 0.1 eV, or by 0.3 for an early metal's d and 0.7 for a metal's p."}, "notes": ["Our DFT code projects the states on free atoms' orbitals, made orthogonal by Löwdin's method, and our own script averages over energy, so counts and shares are approximate.", "A shell's centre is the mean energy of the middle 80% of its filled states, over all its element's atoms, and its marks are the means around their 10% and 90% points. Its count includes its share of the bonds, so a formally empty shell has one too.", "What a shell has below the lowest energy that is counted, as in the 2s bands of N, O and F, is left out, so its count can be short.", "Energies are from the valence-band top, and states are counted down to −12 eV, or −17 for Sn 5s. A shell may have gaps between its marks, so its centre is a mean and needn't be a level. Weight in a distant band can pull a mark far out, and the centre too.", "The shares of the highest filled and the lowest empty state are means over any states that are degenerate with them. Those within 0.3 eV can differ, since a flatter band nearby can outweigh that state.", "The rest of the states lies in shells that aren't named, such as most elements' outer s, or in no orbital, as between the atoms. At the lowest empty state it is so large that the named shells are a poor description. Most metals' empty p shells aren't projected on, so their neighbours' counts and shares take in part of that weight.", "The empty d shell of Ca is projected on for the shares, and not for the counts.", "The d shell of Ca is wide enough to take in part of the neighbours' states, so its weight in the filled states can be too high.", "These states are calculated without spin–orbit coupling, which would split Sn 5p.", "The remaining notes are on the crystal's structure and ground state.", "The gap in r²SCAN is typically 20 to 30% too narrow, by our tests."], "caution": "The crystal's structure or ground state is in some doubt; see the notes after the results.", "values": {"filled_shells": {"Sn 5s": {"electrons_per_atom": 1.1, "centre_eV": -4.88, "lower_mark_eV": -8.5, "upper_mark_eV": 0.0}, "Sn 5p": {"electrons_per_atom": 1.0, "centre_eV": -4.45, "lower_mark_eV": -7.1, "upper_mark_eV": -0.9}, "Si 3p": {"electrons_per_atom": 0.9, "centre_eV": -5.95, "lower_mark_eV": -8.4, "upper_mark_eV": -3.3}, "O 2p": {"electrons_per_atom": 5.2, "centre_eV": -4.07, "lower_mark_eV": -7.3, "upper_mark_eV": -2.2}}, "shares_within_0.3_eV_of_the_valence_band_top_percent": {"O 2p": 48, "Sn 5s": 33, "Sn 5p": 12, "Ca 3d": 1, "Si 3p": 1, "the rest": 5}, "shares_within_0.3_eV_of_the_conduction_band_bottom_percent": {"Sn 5s": 22, "Sn 5p": 16, "O 2p": 15, "Ca 3d": 6, "Si 3p": 2, "the rest": 38}, "shares_of_the_highest_filled_state_percent": {"O 2p": 47, "Sn 5s": 33, "Sn 5p": 14, "Ca 3d": 2, "Si 3p": 1, "the rest": 3}, "shares_of_the_lowest_empty_state_percent": {"Sn 5s": 26, "O 2p": 13, "Sn 5p": 8, "Ca 3d": 6, "Si 3p": 2, "the rest": 46}}, "structure": {"cell": {"a": 16.201, "b": 7.457, "c": 11.415, "beta": 119.66}, "sites": [["Ca", "4e", 0, 0.3343, 0.25], ["Ca", "8f", 0.2357, 0.0171, 0.5068], ["Sn", "4a", 0, 0, 0], ["Sn", "4e", 0, 0.8069, 0.25], ["Si", "8f", 0.1262, 0.3859, 0.0812], ["Si", "8f", 0.1947, 0.2664, 0.7078], ["O", "8f", 0.0495, 0.253, 0.0849], ["O", "8f", 0.071, 0.0065, 0.397], ["O", "8f", 0.1057, 0.4835, 0.9453], ["O", "8f", 0.1125, 0.1174, 0.6701], ["O", "8f", 0.1518, 0.468, 0.705], ["O", "8f", 0.2287, 0.2709, 0.128], ["O", "8f", 0.2498, 0.2641, 0.6254]], "relaxed_in": "r²SCAN", "starting_structure": "a calculated one from the Materials Project"}, "ground_state": {"method": "r²SCAN", "program": "our DFT code", "energy_above_hull_meV_per_atom": 75, "magnetic_order": "none"}, "notes_on_the_results": {"notes": ["The remaining notes are on the crystal's structure and ground state.", "Learned potentials relaxed some other structures of this formula and put them higher, and DFT didn't calculate them, so one may still be lower."]}, "run_times": {"this_property": ["Our DFT code, r²SCAN single point with density of states, 2 runs (46 atoms, 4×4×4 k-mesh, 9×9×9 k-mesh for the density of states): 6.4 to 9.1 min each on 16 vCPUs (Intel Xeon).", "Of these, the runs added for the analysis of the shells (methods run: r²SCAN) used 1.7 vCPU-hours.", "Of these, the runs added for the analysis of the band edges (methods run: r²SCAN) used 2.4 vCPU-hours.", "A calculation may also rest on runs that weren't added for it."]}}